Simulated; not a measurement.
{"formula": "ZrRh2Zn", "space_group": "P4/mmm", "property": "electric field gradients and quadrupole couplings", "method": {"name": "r²SCAN", "program": "dft", "known_error": "In our tests on 74 crystals, 83 quadrupole couplings of various elements lay typically 10% from the measured ones, and within 25% four times in five, though small ones can be far off."}, "notes": ["The gradients are for atoms at rest. Vzz is the tensor's principal value of largest size. A coupling is the size of eQVzz/h, for the isotope's tabulated quadrupole moment Q (Stone, IAEA, INDC(NDS)-0833, 2021)."], "caution": "Some of these results are doubtful; see the notes after them.", "structure": {"cell": {"a": 4.203, "c": 3.443}, "sites": [["Zr", "1a", 0, 0, 0], ["Rh", "2e", 0, 0.5, 0.5], ["Zn", "1c", 0.5, 0.5, 0]], "relaxed_in": "r²SCAN", "starting_structure": "a calculated one from the Open Quantum Materials Database"}, "values": {"sites": {"Zr": {"Vzz_1e21_V_per_m2": 0.16, "asymmetry": 0.0, "isotope": "91Zr", "quadrupole_coupling_size_MHz": 0.687, "highest_NQR_line_MHz": 0.206}, "Rh": {"Vzz_1e21_V_per_m2": -8.49, "asymmetry": 0.53}, "Zn": {"Vzz_1e21_V_per_m2": 0.02}}}, "ground_state": {"method": "r²SCAN", "program": "dft", "energy_above_hull_meV_per_atom": 15, "magnetic_order": "none"}, "notes_on_the_results": {"notes": ["At Zr and Rh, a coarser mesh of k-points may change the gradient by up to a quarter, or by 0.04 × 10²¹ V/m² where it is small.", "At Zn the asymmetry comes out as 0.00, with Vzz along c, and 67Zn's coupling and highest NQR line as 0.064 and 0.019 MHz. Only Vzz is given as a value, and it shows only that the gradient is near zero, since in a metal so small a one may be mostly the k-mesh's noise.", "The remaining notes are on the crystal's structure and ground state.", "The crystal lies 15 meV per atom above another structure of this formula, one from the Materials Project in space group Fm-3m."]}, "run_times": {"this_property": ["r²SCAN single point with electric field gradients (4 atoms, 15,884 k-points): 15 s on 16 vCPUs (AMD EPYC).", "r²SCAN single point with electric field gradients (4 atoms, 6,272 k-points): 25 s on 4 vCPUs (AMD EPYC).", "Together these used 5.7 vCPU-minutes."]}}